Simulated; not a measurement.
{"series": "Adatoms on one layer of pseudomorphic Nb on W(110)", "what_changes": "the adatom", "about": "These values are gathered from the members' own records, and the series may have further members that aren't given here. A pair of members is compared in the methods that have both. The methods disagree on it if two put it in opposite orders, each by more than any stated margin, and it's otherwise too close to tell if one is within that margin. Signs are counted likewise. A percentage is null where the mean size is within the margin. Agreement between methods doesn't show that they're right.", "quantities": [{"quantity": "barrier for hopping, in the easiest direction, in eV", "methods_and_checks": ["Plane-wave PAW in the DFT code. Sites and paths were searched on a learned potential that was corrected to each member's first method, and were converged in every semilocal one, while any hybrid's values are single points. A barrier for hopping is the highest saddle on the lowest route that was found from the adatom's lowest site to a copy of it, less that site's energy. On flat faces, mostly of metals, r²SCAN+rVV10's barriers have a median error of 26% against 87 measurements, which misses our mark of 20%. No strained, capped, alloyed or partly covered metal was among them."], "members": [{"member": "Cu", "r²SCAN+rVV10": 0.247, "PBEsol": 0.262, "RPBE": 0.213}, {"member": "Nb", "r²SCAN+rVV10": 0.288, "PBEsol": 0.278, "RPBE": 0.294}, {"member": "Mo", "r²SCAN+rVV10": 0.31, "PBEsol": 0.373, "RPBE": 0.341}, {"member": "Ru", "r²SCAN+rVV10": 0.601, "PBEsol": 0.636, "RPBE": 0.587}, {"member": "W", "note": "Its own record lists a doubt.", "r²SCAN+rVV10": 0.433, "PBEsol": 0.464, "RPBE": 0.433}], "agreement": {"margin": 0.02, "all methods": {"on_each_member's_sign": {"agree": 5, "disagree": 0}, "on_each_pair's_order": {"agree": 9, "disagree": 0, "too_close_to_tell": 1}}, "PBEsol against r²SCAN+rVV10": {"on_each_member's_sign": {"agree": 5, "disagree": 0}, "on_each_pair's_order": {"agree": 9, "disagree": 0, "too_close_to_tell": 1}, "mean_difference": 0.0268, "mean_absolute_difference_as_percent_of_the_mean_size": 8.2, "mean_absolute_difference_in_changes_between_members_as_percent_of_their_mean_size": 19.5}, "RPBE against r²SCAN+rVV10": {"on_each_member's_sign": {"agree": 5, "disagree": 0}, "on_each_pair's_order": {"agree": 10, "disagree": 0}, "mean_difference": -0.0022, "mean_absolute_difference_as_percent_of_the_mean_size": 4.5, "mean_absolute_difference_in_changes_between_members_as_percent_of_their_mean_size": 17.6}}}, {"quantity": "adsorption energy, in eV", "methods_and_checks": ["Plane-wave PAW in the DFT code. Sites and paths were searched on a learned potential that was corrected to each member's first method, and were converged in every semilocal one, while any hybrid's values are single points. An adsorption energy is from the clean slab and the free atom, and is negative where the atom binds. Against 26 measured adsorption energies of metal atoms, nearly all on metals, r²SCAN+rVV10's median error is 26% (0.53 eV; always guessing the measured median gives 15%), and it binds too strongly in 21. That misses our mark of 10%."], "members": [{"member": "Cu", "r²SCAN+rVV10": -3.785, "PBEsol": -3.752, "RPBE": -3.019}, {"member": "Nb", "r²SCAN+rVV10": -5.109, "PBEsol": -5.742, "RPBE": -4.78}, {"member": "Mo", "r²SCAN+rVV10": -3.921, "PBEsol": -5.015, "RPBE": -3.906}, {"member": "Ru", "r²SCAN+rVV10": -6.258, "PBEsol": -7.203, "RPBE": -5.862}, {"member": "W", "note": "Its own record lists a doubt.", "r²SCAN+rVV10": -5.464, "PBEsol": -6.32, "RPBE": -5.193}], "agreement": {"margin": 0.02, "all methods": {"on_each_member's_sign": {"agree": 5, "disagree": 0}, "on_each_pair's_order": {"agree": 10, "disagree": 0}}, "PBEsol against r²SCAN+rVV10": {"on_each_member's_sign": {"agree": 5, "disagree": 0}, "on_each_pair's_order": {"agree": 10, "disagree": 0}, "mean_difference": -0.699, "mean_absolute_difference_as_percent_of_the_mean_size": 14.5, "mean_absolute_difference_in_changes_between_members_as_percent_of_their_mean_size": 39.5}, "RPBE against r²SCAN+rVV10": {"on_each_member's_sign": {"agree": 5, "disagree": 0}, "on_each_pair's_order": {"agree": 10, "disagree": 0}, "mean_difference": 0.355, "mean_absolute_difference_as_percent_of_the_mean_size": 7.2, "mean_absolute_difference_in_changes_between_members_as_percent_of_their_mean_size": 25.1}}}]}